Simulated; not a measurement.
{"formula": "NaScSnCl6", "space_group": "P-31c", "property": "orbital make-up of the electronic states", "method": {"name": "r²SCAN+rVV10, with Löwdin's projections of the states", "program": "our DFT code", "known_error": "In our tests on 61 crystals, our DFT code and VASP agreed within 0.05 eV on a centre and 1 point on a share nine times in ten, but another choice of orbitals often changes a share by 10 to 60% of itself, and typically moves a centre by 0.1 eV, or by 0.3 for an early metal's d and 0.7 for a metal's p."}, "notes": ["Our DFT code projects the states on free atoms' orbitals, made orthogonal by Löwdin's method, and our own script averages over energy, so counts and shares are approximate.", "A shell's centre is the mean energy of the middle 80% of its filled states, over all its element's atoms, and its marks are the means around their 10% and 90% points. Its count includes its share of the bonds, so a formally empty shell has one too.", "Energies are from the valence-band top, and states are counted down to −17 eV. A shell may have gaps between its marks, so its centre is a mean and needn't be a level. Weight in a distant band can pull a mark far out, and the centre too.", "The shares of the highest filled and the lowest empty state are means over any states that are degenerate with them. Those within 0.3 eV can differ, since a flatter band nearby can outweigh that state.", "The rest of the states lies in shells that aren't named, such as most elements' outer s, or in no orbital, as between the atoms. Most metals' empty p shells aren't projected on, so their neighbours' counts and shares take in part of that weight.", "The d shell of Sc is wide enough to take in part of the neighbours' states, so its weight in the filled states can be too high.", "These states are calculated without spin–orbit coupling, which would split Sn 5p.", "The remaining notes are on the crystal's structure and ground state.", "The gap of a halide in r²SCAN+rVV10 is typically 25 to 35% too narrow, by our tests."], "structure": {"cell": {"a": 6.73, "c": 11.902}, "sites": [["Na", "2c", "1/3", "2/3", 0.25], ["Sc", "2d", "2/3", "1/3", 0.25], ["Sn", "2b", 0, 0, 0], ["Cl", "12i", 0.0269, 0.3667, 0.6295]], "relaxed_in": "r²SCAN+rVV10", "starting_structure": "a calculated one from the Alexandria database"}, "values": {"filled_shells": {"Sc 3d": {"electrons_per_atom": 1.5, "centre_eV": null, "lower_mark_eV": null, "upper_mark_eV": -1.9}, "Sn 5s": {"electrons_per_atom": 1.9, "centre_eV": -4.61, "lower_mark_eV": -7.3, "upper_mark_eV": -0.4}, "Sn 5p": {"electrons_per_atom": 1.2, "centre_eV": null, "lower_mark_eV": null, "upper_mark_eV": -2.6}, "Cl 3p": {"electrons_per_atom": 5.5, "centre_eV": -2.63, "lower_mark_eV": -4.0, "upper_mark_eV": -1.5}}, "shares_within_0.3_eV_of_the_valence_band_top_percent": {"Cl 3p": 64, "Sn 5s": 31, "Sc 3d": 1, "the rest": 3}, "shares_within_0.3_eV_of_the_conduction_band_bottom_percent": {"Sc 3d": 76, "Sn 5p": 15, "Cl 3p": 5, "the rest": 4}, "shares_of_the_highest_filled_state_percent": {"Cl 3p": 67, "Sn 5s": 32, "the rest": 2}, "shares_of_the_lowest_empty_state_percent": {"Sc 3d": 73, "Sn 5p": 21, "Cl 3p": 3, "the rest": 4}}, "ground_state": {"method": "r²SCAN+rVV10", "program": "our DFT code", "energy_above_hull_meV_per_atom": 29, "magnetic_order": "none"}, "notes_on_the_results": {"notes": ["Part of Sc 3d lies far down, among the s bands, which pull its lower mark down to −11.9 eV, and can pull its centre too, which comes out at −3.70 eV, so neither is given as a value.", "Part of Sn 5p lies far down, among the s bands, which pull its lower mark down to −14.8 eV, and can pull its centre too, which comes out at −5.33 eV, so neither is given as a value."]}, "run_times": {"this_property": ["Our DFT code, r²SCAN+rVV10 single point with density of states (18 atoms, 75 k-points, 500-point k-mesh for the density of states): 31 s on 16 vCPUs (Intel Xeon)."]}}